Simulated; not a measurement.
{"property": "formation energy and charge levels of a defect in a 2D semiconductor or insulator", "host": "monolayer SnS₂ (1T)", "formula": "SnS2", "defect": "an adatom of As", "symbol": "As_ad", "series": ["Adatoms on monolayer SnS₂, with what is put in changing", "Monolayers with As as an adatom, with the host changing"], "method": "Plane-wave PAW DFT in our DFT code, on a free-standing monolayer that repeats only in its plane, with no symmetry and no vibrations. r²SCAN+rVV10 made 101 rough relaxations in a cell of 36 sites at one k-point, from different sites, remade bonds, random moves and net spins, and from the lowest neutral shapes among 120 relaxations in a learned potential. The search had no starts from the learned potential PET-MAD. In 3,051 other cases its starts gave a neutral form over 0.1 eV (4% of a typical gap) below the other first starts' in 1.0%, and such a form of another defect in 2.4%. That test covered only neutral states. r²SCAN+rVV10 relaxed the lowest few at each charge in the main cell of 108 sites at Γ, and HSE06, which has no dispersion here, relaxed the lowest few of those, and each charge's shape at the next. r²SCAN+rVV10 also tried HSE06's lowest. rev-vdW-DF2 relaxed only r²SCAN+rVV10's lowest, or failing that HSE06's. Each of these three functionals has its own lattice, which is held. Forces were brought under 0.025 eV/Å. The charges from −2 to +2 were tried. The screened hybrid is a single point on HSE06's structure. It is r²SCAN with a share of exact exchange that follows the sheet's calculated screening, from 13% at short range to 100% at long range. Spin–orbit coupling is only in the values that name it, which are single points with any moment along the normal. Each listed charge's lowest state in the main cell was tested by our DFT code's search for lower electronic states. A charged cell is corrected to a lone defect by our own form of the dielectric-slab correction (after Komsa and others, Phys. Rev. X 4, 031044), with r²SCAN+rVV10's static polarisabilities and the far atoms' potentials.", "lab_check_and_known_error": "This kind missed its lab check for levels, sites and ionisation energies, and passed it for the type of doping. The levels were measured by tunnelling in Mo and W dichalcogenides on substrates, while these sheets are free, and are themselves uncertain by 0.1 to 0.35 eV. With spin–orbit shifts added, HSE06's one-electron levels missed 21 measured depths by 0.30 eV on average (14% of the gap, against a mark of 10%), mostly by being shallower, and ordered 87% of clearly different pairs rightly. Its charge transition levels missed 12 by 0.29 eV (15%), the screened hybrid's by 0.27 (14%), and both ordered only 55% rightly. HSE06 had the measured type of doping in 24 of 26 cases, and the site, shape or spin in 10 of 14, some of them measured on thicker crystals, and two hosts' ionisation energies missed by 3% on average. Before doubtful measurements were set aside those were 25 of 29, 10 of 15 and, for three hosts, 6%. No formation energy was checked against a measurement. In r²SCAN+rVV10, and mostly in Mo and W dichalcogenides, a cell about twice as large moved formation energies and levels by 0.02 eV on average (under 1% of the mean energy or gap), though a shallow carrier's can move by 0.2. In that functional VASP repeated 49 formation energies to 0.02 eV on average (0.7% of their mean size), and 99 levels to under 0.01 eV (0.3% of the gap). In 59 cases from across this kind, a search with three times the starts found an HSE06 state that was over 0.1 eV lower (4% of a typical gap) at 10 of 195 charges, by up to 0.85 eV, though at none in a Mo or W dichalcogenide.", "definitions": "A defect counts as named while its guests stay near their sites and no other atom leaves its own by most of a bond. Other defects of the same atoms, such as swaps, weren't searched in full. Charge transition levels are thermodynamic, between the lowest shapes and spins found at each charge, and include the weakly screened energy of charging a sheet in vacuum. Of the band gaps, only the screened hybrid's and G₀W₀'s have that energy too, so a level just beyond another method's edge (a negative depth) can be inside a free sheet's gap. The screened hybrid's depths can be a few tenths of an eV too large, as its gap is mostly wider than G₀W₀'s and lacks spin–orbit coupling. A substrate or a dielectric would narrow the gap, and make donors and acceptors shallower. A carrier spreads over the cell if its mean weight on the outer half of the atoms is over 60% of that on all. A charge that is only such a carrier isn't counted, and a method that doesn't hold a charge has no value for its levels. A defect that is positive at mid-gap acts as a donor, and one that is negative as an acceptor, while a neutral one may still be a deep trap. There two charges are given where a level lies within 0.1 eV, and a neutral defect's spread carrier counts as given up. The screening length is 2π times the in-plane polarisability. One-electron levels are Kohn–Sham eigenvalues above that method's valence band, aligned by the far atoms with no charge correction. They're among the ten bands on either side of the last filled one, less those that spread over the cell. Without spin or spin–orbit coupling each holds two electrons. HSE06's solid reservoirs have r²SCAN+rVV10's cells, which are scaled to its own minimum unless they hold layers, chains or molecules. In a limit that is rich in one of the host's elements, the monolayer sets the other's, and no further compound is considered. A method in which the monolayer is unstable against its elements has no such limits. Heights count from the bent sheet, and nearest atoms are in Å from the defect's middle, with z along the normal. Moments are Hirshfeld's. A small v is a vacancy.", "notes": ["As_ad(+2) ended with another shape in rev-vdW-DF2 than it started with.", "As_ad(0) ended with another shape in rev-vdW-DF2 than it started with.", "At the charge -2, r²SCAN+rVV10 didn't hold a further electron at the defect.", "The charge +3 wasn't tried, and may be stable too.", "In HSE06 the charge -1 is stable over less than 0.15 eV, which is within the method's error."], "host_values": {"lattice_constants_Å": {"HSE06": [3.66], "r²SCAN+rVV10": [3.655], "rev-vdW-DF2": [3.683]}, "bonds_in_HSE06_Å": {"Sn–S": [2.56]}, "band_gap_eV": {"HSE06": 2.52, "screened hybrid": 3.58, "r²SCAN+rVV10": 1.95, "rev-vdW-DF2": 1.48, "r²SCAN+rVV10 with spin–orbit coupling": 1.96, "G₀W₀ from r²SCAN, on HSE06's structure": 3.38}, "valence_band_from_the_vacuum_eV": {"HSE06": -7.44, "screened hybrid": -8.03, "r²SCAN+rVV10": -7.11, "rev-vdW-DF2": -6.95, "r²SCAN+rVV10 with spin–orbit coupling": -7.11}, "static_screening_length_in_r²SCAN+rVV10_Å": 46.2, "carriers_trapped_by_the_perfect_sheet": {"about": "In the same cells and methods, the sheet with no defect was searched for a pair of holes or of electrons that traps itself, from joined atoms and broken bonds, and in HSE06 for a single carrier, from a few distortions. A positive depth means that they are lower trapped than in the band, and a negative one that the state is metastable. No barrier to trapping was calculated, and none of this was checked against a measurement.", "states": [{"carriers": "two holes", "structure_in_HSE06": "Of the host's atoms, these have drawn together: S–S from 3.66 to 2.11 Å. Of the host's atoms, these have drawn apart: S–Sn from 2.56 to 3.73 Å and S–Sn from 2.56 to 3.74 Å. The sheet bends by 0.2 Å across the cell.", "transition": "(+2/0)", "above_the_valence_band_eV": {"HSE06": 0.08, "screened hybrid": 0.51, "r²SCAN+rVV10": -0.37}}]}, "formation_energy_eV_per_formula_unit": {"HSE06": -1.36, "r²SCAN+rVV10": -1.38, "rev-vdW-DF2": -1.11}}, "formation_energy_when_neutral_eV": {"caution": "Some of these results are doubtful; see the notes after them.", "from solid As (R-3m)": {"HSE06": 1.92, "r²SCAN+rVV10": 1.97, "rev-vdW-DF2": 1.36}, "notes_on_the_results": {"caution": ["In rev-vdW-DF2 a carrier spreads over the cell, unlike in HSE06."]}}, "energy_released_as_the_free_neutral_atom_joins_the_sheet_eV": {"HSE06": 0.82, "r²SCAN+rVV10": 1.09, "rev-vdW-DF2": 1.83}, "charge_with_the_Fermi_level_at_mid_gap": {"HSE06": "+1", "screened hybrid": "+1", "r²SCAN+rVV10": "+1", "rev-vdW-DF2": "+1"}, "charges_stable_within_the_gap": {"HSE06": [2, 1, 0, -1], "screened hybrid": [2, 1, 0, -1]}, "charge_transition_levels": [{"transition": "(+2/+1)", "caution": "Some of these results are doubtful; see the notes after them.", "from_the_vacuum_eV": {"HSE06": -6.84, "screened hybrid": -6.88, "r²SCAN+rVV10": -6.9, "rev-vdW-DF2": -6.97, "r²SCAN+rVV10 with spin–orbit coupling": -6.9}, "above_the_valence_band_eV": {"HSE06": 0.6, "screened hybrid": 1.14, "r²SCAN+rVV10": 0.21, "rev-vdW-DF2": -0.03, "r²SCAN+rVV10 with spin–orbit coupling": 0.21}, "below_the_conduction_band_eV": {"HSE06": 1.92, "screened hybrid": 2.44, "r²SCAN+rVV10": 1.74, "rev-vdW-DF2": 1.51, "r²SCAN+rVV10 with spin–orbit coupling": 1.74}, "notes_on_the_results": {"caution": ["At the charge +1 the adatom has sunk in and pushed the atom under it towards the other face, nearly as a split interstitial, so this level may join two forms."]}}, {"transition": "(+1/0)", "caution": "Some of these results are doubtful; see the notes after them.", "from_the_vacuum_eV": {"HSE06": -5.53, "screened hybrid": -5.68, "r²SCAN+rVV10": -5.61, "rev-vdW-DF2": -5.87, "r²SCAN+rVV10 with spin–orbit coupling": -5.61}, "above_the_valence_band_eV": {"HSE06": 1.91, "screened hybrid": 2.34, "r²SCAN+rVV10": 1.5, "rev-vdW-DF2": 1.08, "r²SCAN+rVV10 with spin–orbit coupling": 1.5}, "below_the_conduction_band_eV": {"HSE06": 0.61, "screened hybrid": 1.24, "r²SCAN+rVV10": 0.45, "rev-vdW-DF2": 0.4, "r²SCAN+rVV10 with spin–orbit coupling": 0.45}, "notes_on_the_results": {"caution": ["At the charge +1 the adatom has sunk in and pushed the atom under it towards the other face, nearly as a split interstitial, so this level may join two forms. In rev-vdW-DF2 a carrier spreads over the cell, unlike in HSE06."]}}, {"transition": "(0/-1)", "caution": "Some of these results are doubtful; see the notes after them.", "from_the_vacuum_eV": {"HSE06": -5.04, "screened hybrid": -5.05, "r²SCAN+rVV10": -5.18, "rev-vdW-DF2": -5.15, "r²SCAN+rVV10 with spin–orbit coupling": -5.18}, "above_the_valence_band_eV": {"HSE06": 2.41, "screened hybrid": 2.97, "r²SCAN+rVV10": 1.93, "rev-vdW-DF2": 1.79, "r²SCAN+rVV10 with spin–orbit coupling": 1.93}, "below_the_conduction_band_eV": {"HSE06": 0.12, "screened hybrid": 0.61, "r²SCAN+rVV10": 0.02, "rev-vdW-DF2": -0.31, "r²SCAN+rVV10 with spin–orbit coupling": 0.02}, "notes_on_the_results": {"caution": ["In rev-vdW-DF2 a carrier spreads over the cell, unlike in HSE06."]}}], "agreement_of_the_methods": "HSE06, r²SCAN+rVV10 and rev-vdW-DF2 agree on the sign of the formation energy from the elements, and span 0.61 eV, or 31% of the largest. HSE06, screened hybrid, r²SCAN+rVV10 and rev-vdW-DF2 agree on its charge at mid-gap. From the vacuum, the 4 functionals' (+2/+1) levels span 0.13 eV, or 5% of HSE06's gap. From the vacuum, the 4 functionals' (+1/0) levels span 0.34 eV, or 13% of HSE06's gap. From the vacuum, the 4 functionals' (0/-1) levels span 0.14 eV, or 6% of HSE06's gap.", "states": [{"charge": 2, "method": "HSE06", "net_spin_μB": 1, "structure": "One As lies 1.61 Å beyond the sheet's outer plane of atoms, bridging two atoms, with 2 S at 2.25 Å. Of the host's atoms, these have drawn apart: S–Sn from 2.56 to 3.16 Å (×2).", "largest_moments_μB": ["As 0.65", "S 0.05"], "Bader_charges_e": ["As +0.81"], "one_electron_levels_in_the_gap_eV": {"HSE06": ["0.61: up, filled, 46% on As, 46% on S, 8% on Sn", "2.34: up, empty, 63% on S, 33% on Sn", "2.08: down, empty, 46% on S, 33% on As, 20% on Sn", "2.37: down, empty, 63% on S, 33% on Sn"], "r²SCAN+rVV10 with spin–orbit coupling": ["0.56: filled", "1.50: empty", "1.73: empty", "1.77: empty"]}, "charge_correction_eV": 2.54, "nearest_atoms": ["As 0.00 0.00 3.13", "S 1.68 0.40 1.69", "S -1.68 0.40 1.69", "S 0.00 -2.81 1.59", "Sn 0.00 1.55 -0.04", "Sn 1.82 -1.76 0.14", "Sn -1.82 -1.76 0.14"], "next_states_found": [{"higher_by_eV": {"HSE06": 0.77}, "net_spin_μB": 1, "structure": "One As lies 0.67 Å beyond the sheet's outer plane of atoms, in line with a site of Sn along the normal, with 3 S at 2.39 Å and 1 Sn at 2.71 Å. Of the host's atoms, these have drawn apart: S–Sn from 2.56 to 3.25 Å (×3)."}]}, {"charge": 1, "method": "HSE06", "net_spin_μB": 0, "structure": "One As lies 0.46 Å beyond the sheet's outer plane of atoms, in line with a site of Sn along the normal, with 3 S at 2.48 (×2) and 2.50 Å and 1 Sn at 2.58 Å. Of the host's atoms, these have drawn apart: S–Sn from 2.56 to 3.41 Å (×3).", "Bader_charges_e": ["As +0.57"], "one_electron_levels_in_the_gap_eV": {"HSE06": ["0.40: filled, 83% on S, 10% on As, 8% on Sn"], "r²SCAN+rVV10 with spin–orbit coupling": ["0.32 (×2): filled"]}, "charge_correction_eV": 0.64, "nearest_atoms": ["As 0.00 0.00 1.94", "S 2.13 -1.22 1.71", "S 0.01 2.47 1.71", "S -2.16 -1.25 1.70", "Sn -0.01 0.00 -0.64"], "next_states_found": [{"higher_by_eV": {"HSE06": 0.24}, "net_spin_μB": 0, "structure": "One As lies 1.59 Å beyond the sheet's outer plane of atoms, bridging two atoms, with 2 S at 2.25 Å."}]}, {"charge": 0, "method": "HSE06", "net_spin_μB": 1, "structure": "One As lies 1.12 Å beyond the sheet's outer plane of atoms, with 1 S at 2.17 Å and 1 Sn at 2.61 Å. Of the host's atoms, these have drawn apart: S–Sn from 2.56 to 3.53 Å. The sheet bends by 0.3 Å across the cell.", "largest_moments_μB": ["As 0.66"], "Bader_charges_e": ["As +0.31"], "one_electron_levels_in_the_gap_eV": {"HSE06": ["0.58: up, filled, 65% on S, 22% on As, 14% on Sn", "0.93: up, filled, 46% on As, 43% on S, 10% on Sn", "0.69: down, filled, 63% on S, 22% on As, 15% on Sn", "2.27: down, empty, 51% on S, 26% on Sn, 23% on As"], "r²SCAN+rVV10 with spin–orbit coupling": ["0.54: filled", "0.62: filled", "0.86: filled", "1.70: empty"]}, "nearest_atoms": ["As 0.00 0.00 2.85", "S -0.02 2.03 2.09", "Sn -0.02 -1.12 0.49", "S 2.03 -2.29 1.79", "S -2.07 -2.28 1.78", "Sn 1.86 2.31 0.26", "Sn -1.91 2.31 0.26"], "next_states_found": [{"higher_by_eV": {"HSE06": 0.11}, "net_spin_μB": 1, "structure": "One As lies 0.52 Å beyond the sheet's outer plane of atoms, in line with a site of Sn along the normal, with 2 S at 2.37 and 2.42 Å and 1 Sn at 2.58 Å. Of the host's atoms, these have drawn apart: S–Sn from 2.56 to 3.34 Å, S–Sn from 2.56 to 3.38 Å and S–Sn from 2.56 to 3.39 Å."}]}, {"charge": -1, "method": "HSE06", "net_spin_μB": 0, "structure": "One As lies 1.14 Å beyond the sheet's outer plane of atoms, with 1 S at 2.15 Å and 1 Sn at 2.59 Å. Of the host's atoms, these have drawn apart: S–Sn from 2.56 to 3.44 Å. The sheet bends by 0.3 Å across the cell.", "Bader_charges_e": ["As +0.15"], "one_electron_levels_in_the_gap_eV": {"HSE06": ["0.82: filled, 62% on S, 21% on As, 16% on Sn", "1.75: filled, 44% on As, 39% on S, 17% on Sn"], "r²SCAN+rVV10 with spin–orbit coupling": ["0.72 (×2): filled", "1.46 (×2): filled"]}, "charge_correction_eV": 0.58, "nearest_atoms": ["As 0.00 0.00 2.89", "S -0.01 1.96 2.02", "Sn -0.01 -1.16 0.58", "S 2.04 -2.37 1.82", "S -2.06 -2.37 1.82", "Sn 1.85 2.25 0.26", "Sn -1.87 2.25 0.26"], "next_states_found": [{"higher_by_eV": {"HSE06": 0.33}, "net_spin_μB": 0, "structure": "One As lies 1.48 Å beyond the sheet's outer plane of atoms, bridging two atoms, with 2 S at 2.24 Å. The sheet bends by 0.1 Å across the cell."}]}], "lowest_neutral_shapes_of_the_search": [{"method": "r²SCAN+rVV10, roughly, in the small cell", "above_the_lowest_eV": 0.0, "net_spin_μB": 1, "structure": "One As lies 1.12 Å beyond the sheet's outer plane of atoms, with 1 S at 2.16 Å and 1 Sn at 2.61 Å. Of the host's atoms, these have drawn apart: S–Sn from 2.57 to 3.53 Å."}, {"method": "r²SCAN+rVV10, roughly, in the small cell", "above_the_lowest_eV": 0.12, "net_spin_μB": 1, "structure": "One As lies 1.58 Å beyond the sheet's outer plane of atoms, bridging two atoms, with 2 S at 2.24 and 2.27 Å."}, {"method": "r²SCAN+rVV10, roughly, in the small cell", "above_the_lowest_eV": 0.19, "net_spin_μB": 1, "structure": "One As lies 2.09 Å beyond the sheet's outer plane of atoms, leaning from its nearest atom, with 1 S at 2.13 Å."}, {"method": "r²SCAN+rVV10, roughly, in the small cell", "above_the_lowest_eV": 0.22, "net_spin_μB": 1, "structure": "One As lies 0.53 Å beyond the sheet's outer plane of atoms, in line with a site of Sn along the normal, with 3 S at 2.28, 2.62 and 2.64 Å and 1 Sn at 2.58 Å. Of the host's atoms, these have drawn apart: S–Sn from 2.57 to 3.36 Å and S–Sn from 2.57 to 3.42 Å (×2)."}], "run_times": ["r²SCAN+rVV10 single point in our DFT code (36 atoms): 12 s on 4 vCPUs (AMD EPYC).", "r²SCAN+rVV10 rough relaxations of the search, up to eight in turn, in our DFT code, 22 runs (37 atoms): 27 to 2,233 s each on 4 vCPUs (AMD EPYC 9755).", "relaxations with a learned potential, and not DFT (37 atoms): 5 s on one shared H100.", "r²SCAN+rVV10 single point in our DFT code, 6 runs (108 to 109 atoms): 27 to 155 s each on 16 vCPUs (AMD EPYC, AMD EPYC 9755).", "r²SCAN+rVV10 relaxation in our DFT code, 15 runs (109 atoms): 130 to 434 s each on 16 vCPUs (AMD EPYC 9755).", "HSE06 single point in our DFT code (108 atoms): 14 s on one H100.", "HSE06 relaxation in our DFT code, 12 runs (109 atoms): 12 to 27 s each on one H100.", "HSE06 search for a lower electronic state in our DFT code, 4 runs (109 atoms): 27 to 32 s each on one H100.", "r²SCAN+rVV10 search for a lower electronic state in our DFT code, 5 runs (109 atoms): 206 to 362 s each on 16 vCPUs (AMD EPYC 9755).", "screened hybrid single point in our DFT code (108 atoms): 26 s on one H200.", "screened hybrid single point with a search for a lower electronic state in our DFT code, 4 runs (109 atoms): 37 to 92 s each on one H100.", "rev-vdW-DF2 single point in our DFT code (108 atoms): 23 s on 16 vCPUs (AMD EPYC).", "rev-vdW-DF2 relaxation with a search for a lower electronic state in our DFT code, 4 runs (109 atoms): 121 to 512 s each on 16 vCPUs (AMD EPYC 9755).", "r²SCAN+rVV10 spin–orbit single point in our DFT code (108 atoms): 13 s on one H200.", "r²SCAN+rVV10 spin–orbit single point with a search for a lower electronic state in our DFT code, 4 runs (109 atoms): 13 to 26 s each on one H100."]}